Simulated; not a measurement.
{"formula": "SrCdB2O5", "space_group": "C2/c", "property": "lattice thermal conductivity", "of": {"temperature_K": 600}, "method": {"name": "the phonons' Boltzmann equation with three-phonon, four-phonon and isotope scattering, and wave-like tunnelling between branches, on forces from r²SCAN", "program": "The DFT code, phono3py 4.13 and FourPhonon 1.3, with our own scripts for the force constants", "known_error": "In our test of r²SCAN near 300 K on 7 crystals with such strongly damped phonons, it was typically a factor of 1.4 from the measured value, and mostly too low."}, "notes": ["The conductivity is a mean over directions, for the perfect lattice as it is at 0 K, whether or not that survives to this temperature.", "The force constants were fitted to the forces in 70 randomly displaced supercells, with Born charges found by perturbation theory with r²SCAN.", "The strongest bonds set the cubic forces' share, which says little of a loosely held atom.", "The carriers' medians are weighted by the heat that each mode carries, and that of the free path needn't be the product of the other two. These medians follow whichever modes still carry the heat, so more scattering can raise them.", "Branches are counted from the lowest at each wavevector.", "The phonons' mesh has 150 wavevectors, and a listed mode's share of the heat is that of all its equivalent wavevectors together. The modes nearest Γ also stand for the longer waves that the mesh misses, so their shares, and those of the lowest frequencies, depend on the mesh. The four-phonon rates are sampled at random, so the lifetime and share of a mode that is scattered mostly that way can be far off.", "Tunnelling between branches is in the conductivity, and is left out of the shares of the heat and of the medians.", "An element's sites are numbered in the order in which the structure lists them.", "Wavevectors q are in the reciprocal axes of the conventional cell.", "The remaining notes are on the crystal's structure and ground state.", "The gap in r²SCAN is typically 20 to 30% too narrow, by our tests."], "caution": "Some of these results are doubtful; see the notes after them.", "values": {"conductivity_W_per_m_K": 1.3, "conductivity_by_axis_W_per_m_K": {"a": 1.4, "b": 1.3, "c": 1.3}, "principal_conductivities_W_per_m_K": [1.1, 1.3, 1.6], "isotopically_pure_conductivity_W_per_m_K": 1.3, "conductivity_in_100_nm_grains_W_per_m_K": 1.2, "conductivity_by_axis_within_one_100_nm_grain_W_per_m_K": {"a": 1.3, "b": 1.2, "c": 1.2}, "frequency_below_which_heat_is_carried_in_100_nm_grains_cm-1": {"50%": 49, "90%": 152}, "percent_of_heat_by_the_lowest_three_branches_in_100_nm_grains": 71, "lattice_thermal_diffusivity_mm2_per_s": 0.45, "isochoric_heat_capacity_MJ_per_m3_K": 2.97, "heat_carriers": {"median_free_path_nm": 12, "median_speed_km_per_s": 2.5, "median_lifetime_ps": 4.3, "percent_of_heat_capacity_that_carries_half_the_heat": 0.43}, "frequency_below_which_heat_is_carried_cm-1": {"50%": 44, "90%": 136}, "percent_of_heat_by_frequency_cm-1": {"0 to 50": 58, "50 to 100": 28, "100 to 150": 6, "150 to 200": 2, "200 to 250": 2, "250 to 300": 1, "over 300": 4}, "percent_of_heat_by_branch": {"1": 29, "2": 32, "3": 13, "4": 3, "5": 5, "6": 1, "7 to 108": 17}, "modes_that_carry_the_most_heat": [{"branch": 2, "at": "q = (1/5, 1/5, 0)", "equivalent_wavevectors": 4, "frequency_cm-1": 33, "speed_km_per_s": 3.1, "lifetime_ps": 9.8, "percent_of_heat": 4.8}, {"branch": 2, "at": "q = (0, 1/5, 0)", "equivalent_wavevectors": 2, "frequency_cm-1": 19, "speed_km_per_s": 2.9, "lifetime_ps": 21, "percent_of_heat": 3.8}, {"branch": 3, "at": "q = (1/5, 0, 0)", "equivalent_wavevectors": 2, "frequency_cm-1": 49, "speed_km_per_s": 5.2, "lifetime_ps": 4.3, "percent_of_heat": 3.7}, {"branch": 3, "at": "q = (0, 1/5, 0)", "equivalent_wavevectors": 2, "frequency_cm-1": 35, "speed_km_per_s": 5.2, "lifetime_ps": 6.5, "percent_of_heat": 3.7}, {"branch": 1, "at": "q = (0, 1/5, 1/3)", "equivalent_wavevectors": 4, "frequency_cm-1": 29, "speed_km_per_s": 2.4, "lifetime_ps": 10, "percent_of_heat": 3.5}, {"branch": 2, "at": "q = (1/5, 0, 0)", "equivalent_wavevectors": 2, "frequency_cm-1": 25, "speed_km_per_s": 2.8, "lifetime_ps": 13, "percent_of_heat": 3.5}, {"branch": 1, "at": "q = (1/5, 1/5, −1/3)", "equivalent_wavevectors": 4, "frequency_cm-1": 39, "speed_km_per_s": 2.7, "lifetime_ps": 6.5, "percent_of_heat": 2.5}, {"branch": 1, "at": "q = (1/5, 1/5, 0)", "equivalent_wavevectors": 4, "frequency_cm-1": 26, "speed_km_per_s": 2.3, "lifetime_ps": 8.6, "percent_of_heat": 2.4}], "heat_capacity_weighted_anharmonic_linewidth_percent_of_frequency": 6.6, "cubic_forces_at_classical_thermal_displacements_percent_of_harmonic": 20, "four_phonon_percent_of_heat_carrying_phonons_scattering": 24, "tunnelling_percent_of_conductivity": 43}, "structure": {"cell": {"a": 7.64, "b": 10.175, "c": 11.148, "beta": 99.21}, "sites": [["Sr", "4e", 0, 0.1311, 0.25], ["Sr", "4e", 0, 0.684, 0.25], ["Cd", "8f", 0.1635, 0.4017, 0.4429], ["B", "8f", 0.0928, 0.1361, 0.004], ["B", "8f", 0.228, 0.4035, 0.1688], ["O", "8f", 0.0612, 0.195, 0.4763], ["O", "8f", 0.1122, 0.1155, 0.8809], ["O", "8f", 0.1207, 0.4941, 0.6269], ["O", "8f", 0.2078, 0.3216, 0.2606], ["O", "8f", 0.2185, 0.0961, 0.0963]], "relaxed_in": "r²SCAN", "starting_structure": "a measured one from the Crystallography Open Database"}, "ground_state": {"method": "r²SCAN", "program": "dft", "energy_above_hull_meV_per_atom": 0, "magnetic_order": "none"}, "notes_on_the_results": {"notes": ["The direction of the lowest principal value lies 35° from the normal to a and b.", "The conductivity would be 20% higher without four-phonon scattering, and unchanged in the relaxation-time approximation.", "Our own correction for the longest sound waves, which phono3py's mesh samples poorly, gives 11% of the conductivity.", "The grains' walls are taken to scatter every phonon. The conductivity in grains includes 0.57 W/(m K) of tunnelling, which was calculated again with the walls' scattering added to the modes' widths. The values by axis within one grain include tunnelling.", "Tunnelling isn't calculated again for the mean values without four-phonon scattering and with one isotope of each element, but is held at 0.57 W/(m K).", "By the fitted force constants, the lowest optical mode at Γ is 66 cm⁻¹, with 57% of its kinetic energy on Sr (35% on Sr1 and 22% on Sr2) and 36% on O (17% on O2 and 11% on O5); and the lowest mode of the waves that double the cell, at q = (0, 0, 1/2), is 36 cm⁻¹, with 38% of its kinetic energy on Sr (20% on Sr1 and 18% on Sr2), 33% on Cd and 24% on O. Under 40 cm⁻¹ the fit can be off by tens of cm⁻¹, and can hide a weak instability. A mode can be low because its atoms are heavy, so these shares needn't show which atom is held most loosely.", "At 600 K its phonons are strongly damped. Heat then also shifts their frequencies, which is left out, and can change the value by a third or more.", "A separate calculation of its harmonic spectrum, by frozen waves, found no imaginary mode at its own wavevectors."]}, "run_times": {"this_property": ["Drawing of randomly displaced supercells: 4 s on 4 vCPUs (Intel Xeon).", "r²SCAN single point, 74 runs: from 12 s (108 atoms, 2 k-points) to 72 s (180 atoms, 6 k-points) on 16 vCPUs, summing to 34 min.", "r²SCAN DFPT permittivity and Born charges with their ground state (36 atoms, 24 k-points, further k-points of its own for the field's response): 60 s on 16 vCPUs (Intel Xeon).", "phono3py and FourPhonon, phonon Boltzmann transport with three-phonon scattering and randomly sampled four-phonon processes, after a fit of force constants to given forces (36 atoms, 150 three-phonon q-points): 14 min on 16 vCPUs (AMD EPYC).", "Together these used 13 vCPU-hours."]}}